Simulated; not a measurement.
{"formula": "Nb2RuIr5", "space_group": "Pbam", "property": "optical response and colour of a metal", "method": {"name": "r²SCAN", "program": "dft", "known_error": "In our tests on 21 metals, its reflectance near 633 nm missed the measured one by 4 percentage points in the median, but by 19 to 28 in copper, TiN and AuAl₂, and in an earlier test by 38 in VN."}, "notes": ["The spectrum is that of independent particles, without local fields or spin–orbit coupling. The free electrons' damping isn't calculated, but taken as 0.1 eV. The transitions between bands are smeared by 0.1 eV, and their lifetimes, which would smooth peaks and dips, are left out.", "A reflectance is a flat surface's at normal incidence, and the colour is that of its mirror reflection in daylight. They and ε are means over polarisations. The film is free-standing and has that mean ε, and the sunlight is AM1.5G. The sphere is far smaller than the wavelength, and a value for a range is a mean over photon energy.", "The lowest plasmon is taken as the first energy at which ε₁ rises through zero with an ε₂ under 2, or under 5 if that zero is sharp. The strongest peak of energy loss can lie far higher. Over 8 eV ε₁ often grazes zero, so the plasmon can be many eV wide, and another zero could have counted. Its energy hasn't been tested against measurement."], "values": {"unscreened_plasma_energy_of_free_electrons_eV": 5.14, "least_unscreened_plasma_energy_over_polarisations_eV": 5.07, "polarisation_of_plasmon_and_onset": "none, as they are those of the mean ε", "lowest_plasmon_eV": 13.55, "interband_onset_eV": null, "reflectance_percent": {"450 nm": 65, "550 nm": 61, "633 nm": 61, "650 nm": 60}, "permittivity_at_633_nm": {"ε1": 18, "ε2": 41}, "interband_ε2": {"0.5 eV": 39, "0.75 eV": 36, "1 eV": 41, "1.25 eV": 38, "1.5 eV": 27, "2 eV": 41, "3 eV": 40, "5 eV": 13}, "colour_CIELAB": {"L*": 83, "a*": 0, "b*": -3, "C*": 3}, "sunlight_absorbed_by_an_opaque_piece_percent": 37, "daylight_through_a_10_nm_film_percent": 9, "width_of_hyperbolic_range_eV": 0.0, "absorption_of_a_small_sphere_in_water_um2_per_um3": {"400 to 700 nm": 5.7, "700 to 1350 nm": 3.4}, "mean_interband_ε2_from_800_to_2500_nm": 36}, "structure": {"cell": {"a": 5.511, "b": 11.025, "c": 3.886}, "sites": [["Nb", "4g", 0.2448, 0.123, 0], ["Ru", "2b", 0, 0, 0.5], ["Ir", "2d", 0, 0.5, 0.5], ["Ir", "4g", 0.2489, 0.3753, 0], ["Ir", "4h", 0.0028, 0.7501, 0.5]], "relaxed_in": "r²SCAN", "starting_structure": "a calculated one from the Alexandria database"}, "ground_state": {"method": "r²SCAN", "program": "dft", "energy_above_hull_meV_per_atom": 0, "magnetic_order": "none"}, "notes_on_the_results": {"notes": ["The free electrons' plasma energy is 5.14 eV (5.2 along a, 5.1 along b and 5.1 along c). The mean ε₁ first rises through zero at 0.87 eV, but with an ε₂ of 41 that is too damped to count as a plasmon. The lowest zero that is sharp, or has little loss, is the plasmon at 13.55 eV.", "Up to 8 eV, the mean ε₂ of the transitions between bands has a local peak of 44 at 2.7 eV. It is already over 1 at 0.3 eV, the lowest energy that is looked at, so no onset is given. A clear window, in which it stays under 1 just above the plasmon, is looked for only where the plasmon lies under 5 eV.", "Between 0.5 and 5 eV, a small sphere of it in water absorbs with its most prominent peak at 1.44 eV, where its cross-section for each volume is 4.5 μm² per μm³ and ε is 7.8 + 28i for the polarisation that absorbs most. By 5 eV that cross-section has risen further, to 30. The sphere's plasmon needs ε₁ near −3.5 and a small ε₂.", "From 1.16 eV to 1.28 eV, ε₁ is negative for one polarisation and positive for another. But to count as hyperbolic it has to be larger in size than ε₂ in both, and no such range is 0.05 eV wide. Within that stretch it comes nearest at 1.20 eV, where ε is −0.94 + 43i along a, −1.6 + 43i along b and 14 + 40i along c."]}, "run_times": {"this_property": ["r²SCAN single point with independent-particle optics (16 atoms, 252 k-points, 126-point k-mesh for the optics, 283 bands, k·p interpolation between the k-points): 6.5 min on 4 vCPUs (AMD EPYC)."]}}